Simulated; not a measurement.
{"formula": "LaY2AlO", "space_group": "P4/mmm", "property": "optical response and colour of a metal", "method": {"name": "r²SCAN", "program": "dft", "known_error": "In our tests on 21 metals, its reflectance near 633 nm missed the measured one by 4 percentage points in the median, but by 19 to 28 in copper, TiN and AuAl₂, and in an earlier test by 38 in VN."}, "notes": ["The spectrum is that of independent particles, without local fields or spin–orbit coupling. The free electrons' damping isn't calculated, but taken as 0.1 eV. The transitions between bands are smeared by 0.1 eV, and their lifetimes, which would smooth peaks and dips, are left out.", "A reflectance is a flat surface's at normal incidence, and the colour is that of its mirror reflection in daylight. They and ε are means over polarisations. The film is free-standing and has that mean ε, and the sunlight is AM1.5G. The sphere is far smaller than the wavelength, and a value for a range is a mean over photon energy. The dip is the lowest clear local minimum from 390 to 750 nm, and its place is only rough.", "r²SCAN misplaces the f levels of La, so the transitions from or to them are unreliable.", "The lowest plasmon is taken as the first energy at which ε₁ rises through zero with an ε₂ under 2, or under 5 if that zero is sharp. The strongest peak of energy loss can lie far higher. Over 8 eV ε₁ often grazes zero, so the plasmon can be many eV wide, and another zero could have counted. Its energy hasn't been tested against measurement."], "values": {"unscreened_plasma_energy_of_free_electrons_eV": 3.96, "polarisation_of_plasmon_and_onset": "none, as they are those of the mean ε", "lowest_plasmon_eV": 8.8, "interband_onset_eV": null, "reflectance_percent": {"450 nm": 57, "550 nm": 58, "633 nm": 63, "650 nm": 64}, "permittivity_at_633_nm": {"ε1": -8.6, "ε2": 21}, "dip_in_reflectance": {"wavelength_nm": 400, "reflectance_percent": 46}, "interband_ε2": {"0.5 eV": 3.3, "0.75 eV": 16, "1 eV": 22, "1.25 eV": 21, "1.5 eV": 28, "2 eV": 19, "3 eV": 8.2, "5 eV": 4.8}, "plasmonic_quality_−ε1/ε2_at_633_nm": 0.41, "colour_CIELAB": {"L*": 81, "a*": 2, "b*": 3, "C*": 3}, "sunlight_absorbed_by_an_opaque_piece_percent": 44, "daylight_through_a_10_nm_film_percent": 26, "width_of_hyperbolic_range_eV": 0.0, "absorption_of_a_small_sphere_in_water_um2_per_um3": {"400 to 700 nm": 21, "700 to 1350 nm": 4.3}, "mean_interband_ε2_from_800_to_2500_nm": 19}, "structure": {"cell": {"a": 4.762, "c": 4.998}, "sites": [["La", "1a", 0, 0, 0], ["Y", "2e", 0, 0.5, 0.5], ["Al", "1c", 0.5, 0.5, 0], ["O", "1b", 0, 0, 0.5]], "relaxed_in": "r²SCAN", "starting_structure": "a calculated one from the Alexandria database"}, "ground_state": {"method": "r²SCAN", "program": "dft", "energy_above_hull_meV_per_atom": 58, "magnetic_order": "none"}, "notes_on_the_results": {"notes": ["The mean ε₁ first rises through zero at 0.67 eV, but with an ε₂ of 17 that is too damped to count as a plasmon. The lowest zero that is sharp, or has little loss, is the plasmon at 8.80 eV.", "Up to 8 eV, the mean ε₂ of the transitions between bands has local peaks of 36 at 1.7 eV, 6.1 at 4.6 eV and 6.4 at 5.7 eV. It is already over 1 at 0.3 eV, the lowest energy that is looked at, so no onset is given. A clear window, in which it stays under 1 just above the plasmon, is looked for only where the plasmon lies under 5 eV.", "At 633 nm, depending on the polarisation, it reflects 62% across c and 65% along c, a contrast of 3 points.", "Between 0.5 and 5 eV, a small sphere of it in water absorbs with its most prominent peak at 4.12 eV, where its cross-section for each volume is 77 μm² per μm³ and ε is −1.6 + 4.6i. The sphere's plasmon needs ε₁ near −3.5 and a small ε₂.", "From 4.30 eV to 4.55 eV, ε₁ is negative for one polarisation and positive for another, and that is the widest of several such stretches. But to count as hyperbolic it has to be larger in size than ε₂ in both, and no such range is 0.05 eV wide. Within that stretch it comes nearest at 4.40 eV, where ε is 0.46 + 5.4i across c and −0.84 + 5.1i along c."]}, "run_times": {"this_property": ["r²SCAN single point with independent-particle optics (5 atoms, 588 k-points, 294-point k-mesh for the optics, 77 bands, k·p interpolation between the k-points): 32 s on 4 vCPUs (AMD EPYC)."]}}